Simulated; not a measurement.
{"formula": "Tl2PuSbSe4", "space_group": "P2/m", "property": "orbital make-up of the electronic states", "method": {"name": "r²SCAN+rVV10, with Löwdin's projections of the states", "program": "our DFT code", "known_error": "In our tests on 61 crystals, our DFT code and VASP agreed within 0.05 eV on a centre and 1 point on a share nine times in ten, but another choice of orbitals often changes a share by 10 to 60% of itself, and typically moves a centre by 0.1 eV, or by 0.3 for an early metal's d and 0.7 for a metal's p."}, "notes": ["Our DFT code projects the states on free atoms' orbitals, made orthogonal by Löwdin's method, and our own script averages over energy, so counts and shares are approximate.", "A shell's centre is the mean energy of the middle 80% of its filled states, over all its element's atoms, and its marks are the means around their 10% and 90% points. Its count includes its share of the bonds, so a formally empty shell has one too.", "Energies are from the valence-band top, and states are counted down to −12 eV, or −17 for Tl 6s, Tl 6p, Pu 6d, Sb 5s, Sb 5p and Se 4p. A shell may have gaps between its marks, so its centre is a mean and needn't be a level. Weight in a distant band can pull a mark far out, and the centre too.", "In reality the 5f states of Pu are much changed by spin–orbit coupling and by correlation, which are left out, so their figures are only a rough guide.", "The shares of the highest filled and the lowest empty state are means over any states that are degenerate with them. Those within 0.3 eV can differ, since a flatter band nearby can outweigh that state.", "The rest of the states lies in shells that aren't named, such as most elements' outer s, or in no orbital, as between the atoms. Most metals' empty p shells aren't projected on, so their neighbours' counts and shares take in part of that weight.", "The d shell of Pu is wide enough to take in part of the neighbours' states, so its weight in the filled states can be too high.", "These states are calculated without spin–orbit coupling, which would split Sb 5p, Se 4p and Tl 6p, and could mix or swap the make-up of the band edges.", "The remaining notes are on the crystal's structure and ground state.", "A partly filled 5f shell has several states in r²SCAN, and a calculation can end in one that is up to 0.1 eV per atom above the lowest, with another gap and another ranking of the magnetic orders.", "r²SCAN puts the filled 5f levels of plutonium too high and the empty ones too low, so the real gap may be much wider than r²SCAN's.", "The ground state's two gaps alone don't show whether spin–orbit coupling has inverted the bands.", "With spin–orbit coupling a gap in r²SCAN+rVV10 is usually too narrow, unless the bands are inverted, so it needn't be nearer the real one than the gap without.", "r²SCAN+rVV10 can choose the wrong magnetic order, or give one to a crystal that really has none."], "caution": "The crystal's structure or ground state is in some doubt; see the notes after the results.", "structure": {"cell": {"a": 7.316, "b": 4.225, "c": 7.923, "beta": 107.89}, "sites": [["Tl", "1a", 0, 0, 0], ["Tl", "1e", 0.5, 0.5, 0], ["Pu", "1f", 0, 0.5, 0.5], ["Sb", "1g", 0.5, 0, 0.5], ["Se", "2m", 0.2386, 0, 0.7097], ["Se", "2n", 0.2654, 0.5, 0.2901]], "relaxed_in": "r²SCAN+rVV10", "starting_structure": "a calculated one from the Alexandria database"}, "values": {"filled_shells": {"Tl 6s": {"electrons_per_atom": 1.9, "centre_eV": -4.84, "lower_mark_eV": -6.2, "upper_mark_eV": -1.2}, "Tl 6p": {"electrons_per_atom": 1.0, "centre_eV": null, "lower_mark_eV": null, "upper_mark_eV": -1.5}, "Pu 6d": {"electrons_per_atom": 2.0, "centre_eV": null, "lower_mark_eV": null, "upper_mark_eV": -1.2}, "Pu 5f": {"electrons_per_atom": 5.3, "centre_eV": -0.57, "lower_mark_eV": -1.8, "upper_mark_eV": -0.1}, "Sb 5s": {"electrons_per_atom": 1.9, "centre_eV": -8.32, "lower_mark_eV": -12.2, "upper_mark_eV": -1.1}, "Sb 5p": {"electrons_per_atom": 2.3, "centre_eV": null, "lower_mark_eV": null, "upper_mark_eV": -2.5}, "Se 4p": {"electrons_per_atom": 4.5, "centre_eV": -2.6, "lower_mark_eV": -5.0, "upper_mark_eV": -1.1}}, "shares_within_0.3_eV_of_the_valence_band_top_percent": {"Pu 5f": 87, "Se 4p": 9, "Tl 6p": 1, "Pu 6d": 1, "Sb 5p": 1, "Tl 6s": 1, "Sb 5s": 1, "the rest": 1}, "shares_within_0.3_eV_of_the_conduction_band_bottom_percent": {"Pu 5f": 37, "Tl 6p": 23, "Sb 5p": 19, "Se 4p": 11, "Pu 6d": 1, "Tl 6s": 1, "the rest": 8}, "shares_of_the_highest_filled_state_percent": {"Pu 5f": 63, "Se 4p": 31, "Sb 5s": 5, "the rest": 1}, "shares_of_the_lowest_empty_state_percent": {"Tl 6p": 46, "Sb 5p": 20, "Pu 5f": 12, "Se 4p": 9, "the rest": 12}}, "ground_state": {"method": "r²SCAN+rVV10", "program": "our DFT code", "energy_above_hull_meV_per_atom": 6, "magnetic_order": "antiferromagnetic"}, "notes_on_the_results": {"notes": ["Part of Tl 6p lies far down, among the s bands, which pull its lower mark down to −13.0 eV, and can pull its centre too, which comes out at −4.48 eV, so neither is given as a value.", "Part of Pu 6d lies far down, among the s bands, which pull its lower mark down to −13.0 eV, and can pull its centre too, which comes out at −4.77 eV, so neither is given as a value.", "Part of Sb 5p lies far down, among the s bands, which pull its lower mark down to −10.3 eV, and can pull its centre too, which comes out at −4.27 eV, so neither is given as a value.", "The remaining notes are on the crystal's structure and ground state.", "The ground state's moments on plutonium are the spins alone, without the orbital moments that spin–orbit coupling brings. The real moments on plutonium, and their order, may be quite different, or they may vanish."]}, "run_times": {"this_property": ["Our DFT code, r²SCAN+rVV10 single point with density of states (16 atoms, 4×4×4 k-mesh, 8×8×8 k-mesh for the density of states, spin-polarised): 2.9 min on 16 vCPUs (Intel Xeon)."]}}